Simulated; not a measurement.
{"formula": "Sr2BN2F", "space_group": "Pnma", "property": "doping limits", "method": {"name": "r²SCAN supercells of the charged native defects, at one k-point, corrected for their size, and set against HSE06's band edges", "program": "VASP 6.6.1, with our DFT code for the band edges and the permittivity, and pydefect 0.10.1 for the correction", "known_error": "Where two crystals' limits differed by 0.75 eV or more, the one with the lower value had reached the higher measured carrier density in 26 of 26 p-type pairs, mostly against three oxides, and 36 of 47 n-type ones, and in wide gaps the limits can be too hopeful by 0.7 eV or more."}, "notes": ["The limits are from vacancies of Sr, B, N and F; the vacancy of a whole BN₂ ion; interstitial Sr, B, N and F; the antisites F on N, F on Sr, F on B, N on Sr, N on B, Sr on F, Sr on N, B on F, N on F and B on N. Net charges are in brackets, with any spin. With its electrons paired, each is taken at its usual charges, or, if it has none, at growing charges of both signs, up to one that is too great for it, and beyond 4 only as far as its ions' full charges lead. Unpaired electrons are tried where one of those states has a level for them. A listed state needn't be the defect's stable one anywhere in the gap, and at a high charge may include carriers that the host traps beside it. No molecular ion was calculated as an interstitial. The supercell has 72 atoms, and its images lie 9.9 Å apart. There, at one mean-value k-point, away from Γ, VASP relaxed 160 defect structures with PBEsol, and then, with r²SCAN, each defect's best at each charge that it held. A relaxation stops, often at its first step in the second functional, once it is predicted to gain under 4 meV more in the first or 8 meV in the second, and that gain is counted. One that runs out of steps may have up to 50 meV left. The size correction (after Kumagai and Oba) uses a static permittivity of 9.4 to 10.4 by axis.", "A limit is the Fermi level at which the first of these native defects costs nothing, and says nothing of whether a dopant dissolves or is shallow. The growth may be as rich in F as the element is at 0 K, and isn't limited by the hot gas.", "The remaining notes are on the crystal's structure and ground state.", "The gap in r²SCAN is typically 20 to 30% too narrow, by our tests."], "structure": {"cell": {"a": 9.865, "b": 3.908, "c": 10.197}, "sites": [["Sr", "4c", 0.0262, 0.25, 0.1616], ["Sr", "4c", 0.1767, 0.25, 0.5201], ["B", "4c", 0.2289, 0.25, 0.8276], ["N", "4c", 0.1472, 0.25, 0.9337], ["N", "4c", 0.3173, 0.25, 0.7293], ["F", "4c", 0.4538, 0.25, 0.1005]], "relaxed_in": "r²SCAN", "starting_structure": "a measured one from the Crystallography Open Database"}, "values": {"host_band_gap_eV": 3.74, "p_type_limit_above_valence_band_eV": 1.07, "n_type_limit_below_conduction_band_eV": -0.37, "growth_for_these_limits": "the best for each doping", "are_only_lower_bounds": true}, "ground_state": {"method": "r²SCAN", "program": "our DFT code", "energy_above_hull_meV_per_atom": 0, "magnetic_order": "none"}, "notes_on_the_results": {"notes": ["Aligned by the mean electrostatic potential, HSE06's valence-band top lies 0.49 eV below r²SCAN's, and its conduction-band bottom 0.20 eV above r²SCAN's, whose gap is 3.05 eV with the supercell's settings. The chemical potentials are bounded by the crystal's competing phases, calculated in our DFT code with r²SCAN at 0 K, and by N₂ at 1000 K and 1 bar, with free energies from CODATA and the NIST-JANAF tables. Any lower form of its own formula is ignored.", "p-type limit: 1.07 eV, counted from the valence-band top into the gap. With the Fermi level there, the F vacancy (+) costs nothing. This is in the growth that favours p-type doping most, with chemical potentials, counted from the elements at 0 K, of −1.41 eV for Sr, −1.73 eV for B, −1.03 eV for N and −5.66 eV for F, in equilibrium with N₂ gas at 1000 K and 1 bar, solid SrF₂ from the Materials Project and solid BN from the Materials Project.", "In that growth, with the Fermi level at the valence-band top, the formation energies, in the order in which the donors would pin it, are −1.07 eV for the F vacancy (+), −1.56 eV for the BN₂ vacancy (2+, spin 1/2), −2.02 eV for the BN₂ vacancy (3+), −2.27 eV for B on F (4+), −1.02 eV for interstitial B (3+), −0.96 eV for B on F (3+, spin 1/2), −0.26 eV for the N vacancy (+), −0.37 eV for Sr on F (3+), 0.25 eV for N on B (2+), 0.26 eV for interstitial Sr (2+), 0.53 eV for B on F (2+), 1.15 eV for Sr on N (3+), 0.95 eV for F on N (2+), 1.28 eV for Sr on F (2+, spin 1/2), 3.27 eV for interstitial N (3+), 3.05 eV for Sr on N (2+, spin 1/2), 3.11 eV for interstitial N (2+, spin 1/2), 1.56 eV for N on B (+, spin 1/2), 2.00 eV for F on N (+, spin 1/2), 2.67 eV for B on F (+, spin 1/2), 3.02 eV for interstitial N (+, spin 1), 3.77 eV for Sr on F (+), 5.50 eV for Sr on N (+, spin 1) and 5.93 eV for N on Sr (+). Where a defect costs more at a greater charge, by these energies it never takes that charge with the Fermi level in the gap. For a lower form of interstitial N (+, spin 1) there is only a rough estimate from PBEsol, by which it would pin the Fermi level later. Around the F vacancy (+), its 4 nearest Sr (at first 2.48 to 2.53 Å away) move about 0.15 Å outwards, and its 2 nearest F (at first 2.97 Å away) move about 0.2 Å inwards.", "n-type limit: −0.37 eV, counted from the conduction-band bottom into the gap, and so inside the band. Only with the Fermi level there would the F vacancy (−), the Sr vacancy (2−) and N on F (2−) cost nothing. In a gap this wide, the error in that edge leaves it open whether n-type doping is hindered. This is in the growth that favours n-type doping most, with chemical potentials, counted from the elements at 0 K, of −0.16 eV for Sr, −0.98 eV for B, −2.34 eV for N and −6.28 eV for F, in equilibrium with solid SrF₂ from the Materials Project.", "In that growth, with the Fermi level at the conduction-band bottom, the formation energies, in the order in which the acceptors would pin it, are 0.37 eV for the F vacancy (−), 0.73 eV for the Sr vacancy (2−), 0.73 eV for N on F (2−), 1.66 eV for interstitial N (3−), 1.53 eV for B on N (2−), 2.38 eV for F on Sr (3−), 2.38 eV for the N vacancy (3−), 2.57 eV for the B vacancy (3−), 1.80 eV for the N vacancy (2−, spin 1/2), 0.90 eV for interstitial F (−), 3.91 eV for B on F (4−), 2.99 eV for B on F (3−, spin 1/2), 4.30 eV for F on B (4−), 2.24 eV for interstitial N (2−, spin 1/2), 1.34 eV for the N vacancy (−, spin 1), 2.80 eV for the B vacancy (2−, spin 1/2), 4.23 eV for F on B (3−, spin 1/2), 2.87 eV for B on F (2−), 4.41 eV for N on Sr (3−), 1.99 eV for N on F (−, spin 1/2), 6.14 eV for Sr on F (3−), 2.24 eV for B on N (−, spin 1/2), 6.97 eV for Sr on N (3−, spin 1), 4.73 eV for F on Sr (2−, spin 1/2), 5.28 eV for N on Sr (2−, spin 1/2), 2.77 eV for interstitial N (−), 5.63 eV for Sr on F (2−, spin 1/2), 6.31 eV for Sr on N (2−, spin 1/2), 3.15 eV for B on F (−, spin 1/2), 4.08 eV for the Sr vacancy (−, spin 1/2), 5.09 eV for Sr on F (−), 5.96 eV for Sr on N (−, spin 1), 7.48 eV for F on Sr (−, spin 1) and 7.55 eV for N on Sr (−, spin 1). Where a defect costs more at a greater charge, by these energies it never takes that charge with the Fermi level in the gap. For F on B (2−) and N on Sr (5−) there is only a rough estimate from PBEsol, by which each would pin the Fermi level later. Around the F vacancy (−), its 4 nearest Sr (at first 2.48 to 2.53 Å away) move by under 0.05 Å on average, and its 2 nearest F (at first 2.97 Å away) move about 0.05 Å outwards.", "HSE06 often falls short in a gap this wide. DD-RSH-CAM, a hybrid whose exact exchange follows the crystal's screening in r²SCAN, puts the band edges 5.0 eV apart, by our DFT code and without spin–orbit coupling. With its edges in place of HSE06's, the same defects would give a p-type limit of 1.89 eV and an n-type limit of 0.09 eV. In our tests on four oxides and nitrides, published n-type limits lay within about 0.2 eV of DD-RSH-CAM's, and three p-type ones between the two hybrids'.", "The N vacancy (3+), the N vacancy (2+), interstitial F (+), F on Sr (+), F on B (2+), F on B (+), N on Sr (3+), Sr on N (5+) and Sr on N (4+) are left out, since each doesn't hold that charge here, and takes electrons from the valence band or from distant atoms. N on Sr (2+) is left out, since it gave no energy, so a limit may in truth lie deeper in the gap. Whether a defect holds a charge was tested only in PBEsol or r²SCAN, so a state that is left out might be held with the Fermi level between r²SCAN's band edge and HSE06's. One of the runs for each of interstitial N (+, spin 1), B on F (3+, spin 1/2) and N on Sr (3−) gave no usable energy, so a cheaper form may have been missed. A hole or an electron in a wide orbital that is made of a band's own states is taken to move with that band's edge from r²SCAN to HSE06. The formation energies above include that change, which is 0.49 eV for the Sr vacancy (−, spin 1/2)."]}, "run_times": {"this_property": ["Our DFT code, r²SCAN single point (24 atoms, 24 k-points): 14 s on 4 vCPUs (AMD EPYC).", "Our DFT code, HSE06 single point (24 atoms, 12 k-points): 58 s on 16 vCPUs (AMD EPYC).", "Our DFT code, r²SCAN single point with band energies (24 atoms, 48 k-points, bands at 4 k-points): 24 s on 4 vCPUs (AMD EPYC).", "Our DFT code, r²SCAN DFPT Γ-point phonons, permittivity and Born charges with their ground state (24 atoms, 24 k-points, further k-points of its own for the field's response): 51 s on 16 vCPUs (AMD EPYC).", "pydefect, finite-size charge corrections, 228 runs: 2 to 5 s each on 4 vCPUs, summing to 9.4 min.", "Our DFT code, r²SCAN DFPT permittivity and Born charges with their ground state (24 atoms, 24 k-points, further k-points of its own for the field's response): 21 s on 16 vCPUs (AMD EPYC).", "Our DFT code, RPA@r²SCAN dielectric matrix at one q-point with its ground state (24 atoms, 2 k-points, 1,640 empty bands, 150 eV screening cutoff): 60 s on 16 vCPUs (AMD EPYC).", "Our DFT code, DD-RSH-CAM single point (24 atoms, 12 k-points): 61 s on 16 vCPUs (AMD EPYC).", "Its runs, timed or not, include those on the perfect crystal, and any on an element, but not those behind its hull of competing phases."]}}